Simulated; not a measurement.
{"formula": "NbSb", "space_group": "Cmcm", "property": "Bader charges", "method": {"name": "r²SCAN, with Bader's analysis of the density", "program": "our DFT code", "known_error": "In our tests on over 100 crystals, our DFT code's and VASP's mean charges of an element differed by 0.01 e in the median, and by about 0.3 e at most, in perchlorates, where our DFT code's match a calculation with all the electrons."}, "notes": ["Sites are numbered by element in the order of the structure's list, and are given only where an element's atoms differ by 0.05 e or more.", "A Bader charge is not an oxidation state: in a salt it's usually smaller, and in an alloy it also counts how the atoms share the space.", "Our own script averages the atoms' charges, and gives any maximum of the density on a bond between two like atoms of a non-metal or metalloid to those atoms.", "Electrons between the atoms, as in an electride, count as an atom's unless the density has a maximum there.", "The values leave out spin–orbit coupling."], "structure": {"cell": {"a": 3.67, "b": 10.051, "c": 13.407}, "sites": [["Nb", "4c", 0, 0.1014, 0.25], ["Nb", "8f", 0, 0.4291, 0.1138], ["Sb", "4c", 0, 0.8135, 0.25], ["Sb", "8f", 0, 0.1408, 0.0464]], "relaxed_in": "r²SCAN", "starting_structure": "a calculated one from the Alexandria database"}, "values": {"mean_charges_e": {"Nb": 0.76, "Sb": -0.76}, "charges_of_unlike_sites_e": {"Nb1": 0.7, "Nb2": 0.79, "Sb1": -0.98, "Sb2": -0.65}, "mean_basin_volumes_Å3": {"Nb": 16.7, "Sb": 24.5}}, "ground_state": {"method": "r²SCAN", "program": "our DFT code", "energy_above_hull_meV_per_atom": 69, "magnetic_order": "none"}, "run_times": {"this_property": ["Our DFT code, r²SCAN single point with Bader charges (12 atoms, 450 k-points): 18 s on 16 vCPUs (AMD EPYC)."]}}